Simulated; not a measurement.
{"formula": "NaAg2Br3", "space_group": "I4/mmm", "property": "Bader charges", "method": {"name": "r²SCAN+rVV10, with Bader's analysis of the density", "program": "our DFT code", "known_error": "In our tests on over 100 crystals, our DFT code's and VASP's mean charges of an element differed by 0.01 e in the median, and by about 0.3 e at most, in perchlorates, where our DFT code's match a calculation with all the electrons."}, "notes": ["Sites are numbered by element in the order of the structure's list, and are given only where an element's atoms differ by 0.05 e or more.", "A Bader charge is not an oxidation state: in a salt it's usually smaller, and in an alloy it also counts how the atoms share the space.", "Our own script averages the atoms' charges, and gives any maximum of the density on a bond between two like atoms of a non-metal or metalloid to those atoms.", "The remaining notes are on the crystal's structure and ground state.", "r²SCAN+rVV10 puts Cu's and Ag's filled d levels too high, so such a compound's gap is typically 1 to 2 eV too narrow, and can close."], "values": {"mean_charges_e": {"Na": 0.87, "Ag": 0.52, "Br": -0.64}, "charges_of_unlike_sites_e": {"Br1": -0.75, "Br2": -0.59}, "mean_basin_volumes_Å3": {"Na": 9.1, "Ag": 20.0, "Br": 31.8}}, "structure": {"cell": {"a": 4.085, "c": 17.342}, "sites": [["Na", "2a", 0, 0, 0], ["Ag", "4e", 0, 0, 0.3341], ["Br", "2b", 0, 0, 0.5], ["Br", "4e", 0, 0, 0.169]], "relaxed_in": "r²SCAN+rVV10", "starting_structure": "a calculated one from the Alexandria database"}, "ground_state": {"method": "r²SCAN+rVV10", "program": "our DFT code", "energy_above_hull_meV_per_atom": 7, "magnetic_order": "none"}, "notes_on_the_results": {"notes": ["The remaining notes are on the crystal's structure and ground state.", "The crystal's relaxation began in space group Imm2 with 6 atoms in the primitive cell, and ended within 0.03 Å of the higher symmetry of space group I4/mmm."]}, "run_times": {"this_property": ["Our DFT code, r²SCAN+rVV10 single point with Bader charges (6 atoms, 243 k-points): 25 s on 4 vCPUs (Intel Xeon)."]}}